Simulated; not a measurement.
{"formula": "Zr12InAl3", "space_group": "P4/mmm", "property": "Bader charges", "method": {"name": "r²SCAN, with Bader's analysis of the density", "program": "our DFT code", "known_error": "In our tests on over 100 crystals, our DFT code's and VASP's mean charges of an element differed by 0.01 e in the median, and by about 0.3 e at most, in perchlorates, where our DFT code's match a calculation with all the electrons."}, "notes": ["Sites are numbered by element in the order of the structure's list, and are given only where an element's atoms differ by 0.05 e or more.", "A Bader charge is not an oxidation state: in a salt it's usually smaller, and in an alloy it also counts how the atoms share the space.", "Our own script averages the atoms' charges, and gives any maximum of the density on a bond between two like atoms of a non-metal or metalloid to those atoms.", "Electrons between the atoms, as in an electride, count as an atom's unless the density has a maximum there."], "values": {"mean_charges_e": {"Zr": 0.44, "In": -1.48, "Al": -1.26}, "charges_of_unlike_sites_e": {"Zr1": 0.55, "Zr2": 0.41, "Zr3": 0.4, "Zr4": 0.45, "Zr5": 0.43}, "mean_basin_volumes_Å3": {"Zr": 19.9, "In": 28.3, "Al": 24.5}}, "structure": {"cell": {"a": 4.401, "c": 17.59}, "sites": [["Zr", "1a", 0, 0, 0], ["Zr", "1b", 0, 0, 0.5], ["Zr", "2g", 0, 0, 0.2525], ["Zr", "4i", 0, 0.5, 0.1296], ["Zr", "4i", 0, 0.5, 0.3762], ["In", "1c", 0.5, 0.5, 0], ["Al", "1d", 0.5, 0.5, 0.5], ["Al", "2h", 0.5, 0.5, 0.2521]], "relaxed_in": "r²SCAN", "starting_structure": "a calculated one from the Alexandria database"}, "ground_state": {"method": "r²SCAN", "program": "our DFT code", "energy_above_hull_meV_per_atom": 1, "magnetic_order": "none"}, "run_times": {"this_property": ["Our DFT code, r²SCAN single point with Bader charges (16 atoms, 676 k-points): 21 s on 16 vCPUs (AMD EPYC)."]}}